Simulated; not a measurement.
{"formula": "Ba2LaAlS5", "space_group": "Cmc2_1", "property": "electric field gradients and quadrupole couplings", "method": {"name": "r²SCAN+rVV10", "program": "dft", "known_error": "In our tests on 74 crystals, 83 quadrupole couplings of various elements lay typically 10% from the measured ones, and within 25% four times in five, though small ones can be far off."}, "notes": ["The gradients are for atoms at rest. Vzz is the tensor's principal value of largest size. A coupling is the size of eQVzz/h, for the isotope's tabulated quadrupole moment Q (Stone, IAEA, INDC(NDS)-0833, 2021). A site's number counts its element's sites in the structure's order.", "The remaining notes are on the crystal's structure and ground state.", "The gap in r²SCAN+rVV10 is typically 20 to 30% too narrow, by our tests."], "caution": "Some of these results are doubtful; see the notes after them.", "structure": {"cell": {"a": 4.134, "b": 18.128, "c": 13.079}, "sites": [["Ba", "4a", 0, 0.1143, 0], ["Ba", "4a", 0, 0.1282, 0.3484], ["La", "4a", 0, 0.1989, 0.6514], ["Al", "4a", 0, 0.4487, 0.2668], ["S", "4a", 0, 0.0317, 0.6791], ["S", "4a", 0, 0.2954, 0.0054], ["S", "4a", 0, 0.3263, 0.3079], ["S", "4a", 0, 0.35, 0.6723], ["S", "4a", 0, 0.4938, 0.9145]], "relaxed_in": "r²SCAN+rVV10", "starting_structure": "a calculated one from the Alexandria database"}, "values": {"sites": {"Ba1": {"Vzz_1e21_V_per_m2": -5.97, "asymmetry": 0.5, "isotope": "137Ba", "quadrupole_coupling_size_MHz": 34.1, "highest_NQR_line_MHz": 17.7}, "Ba2": {"Vzz_1e21_V_per_m2": 5.68, "asymmetry": 0.83, "isotope": "137Ba", "quadrupole_coupling_size_MHz": 32.4, "highest_NQR_line_MHz": 18.0}, "La": {"Vzz_1e21_V_per_m2": 4.73, "asymmetry": 0.03, "isotope": "139La", "quadrupole_coupling_size_MHz": 23.6, "highest_NQR_line_MHz": 5.05}, "Al": {"Vzz_1e21_V_per_m2": -2.12, "asymmetry": 0.33, "Vzz_axis": "at 18° to its shortest bond (to S)", "isotope": "27Al", "quadrupole_coupling_size_MHz": 7.53, "highest_NQR_line_MHz": 2.21}, "S1": {"Vzz_1e21_V_per_m2": 9.71, "asymmetry": 0.33, "isotope": "33S", "quadrupole_coupling_size_MHz": 16.3, "highest_NQR_line_MHz": 8.29}, "S2": {"Vzz_1e21_V_per_m2": 0.78, "asymmetry": 0.62, "isotope": "33S", "quadrupole_coupling_size_MHz": 1.31, "highest_NQR_line_MHz": 0.696}, "S3": {"Vzz_1e21_V_per_m2": 5.17, "asymmetry": 0.16, "isotope": "33S", "quadrupole_coupling_size_MHz": 8.68, "highest_NQR_line_MHz": 4.36}, "S4": {"Vzz_1e21_V_per_m2": -1.54, "asymmetry": 0.93, "isotope": "33S", "quadrupole_coupling_size_MHz": 2.59, "highest_NQR_line_MHz": 1.47}, "S5": {"Vzz_1e21_V_per_m2": 5.72, "asymmetry": 0.15, "isotope": "33S", "quadrupole_coupling_size_MHz": 9.59, "highest_NQR_line_MHz": 4.81}}}, "ground_state": {"method": "r²SCAN+rVV10", "program": "dft", "energy_above_hull_meV_per_atom": 45, "magnetic_order": "none"}, "notes_on_the_results": {"notes": ["By Löwdin's projections, Al's p orbital along the axis of Vzz holds 0.57 electrons, and the two across it 0.53 each on average. These counts move charge from anions to cations, so they compare only between sites with like neighbours, and to about 0.03 electron. In our tests an imbalance of under 0.2 electron followed the gradient poorly.", "Where the asymmetry is near 1, Vzz's sign and axis say little."]}, "run_times": {"this_property": ["r²SCAN+rVV10 single point with electric field gradients (18 atoms, 80 k-points): 15 s on 16 vCPUs (AMD EPYC).", "r²SCAN+rVV10 single point (18 atoms, 80 k-points): 23 s on 16 vCPUs (AMD EPYC).", "Together these used 10 vCPU-minutes."]}}